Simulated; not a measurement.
{"formula": "Mn3FeCo4", "space_group": "P4/mmm", "property": "orbital make-up of the electronic states", "method": {"name": "r²SCAN, with Löwdin's projections of the states", "program": "our DFT code", "known_error": "In our tests on 61 crystals, our DFT code and VASP agreed within 0.05 eV on a centre and 1 point on a share nine times in ten, but another choice of orbitals often changes a share by 10 to 60% of itself, and typically moves a centre by 0.1 eV, or by 0.3 for an early metal's d and 0.7 for a metal's p."}, "notes": ["Our DFT code projects the states on free atoms' orbitals, made orthogonal by Löwdin's method, and our own script averages over energy, so counts and shares are approximate.", "A shell's centre is the mean energy of the middle 80% of its filled states, over all its element's atoms, and its marks are the means around their 10% and 90% points. Its count includes its share of the bonds, so a formally empty shell has one too.", "Energies are from the Fermi level, and states are counted down to −12 eV. A shell may have gaps between its marks, so its centre is a mean and needn't be a level. Weight in a distant band can pull a mark far out, and the centre too.", "Densities of states are of both spins, and are converged to about 5%, except beside narrow peaks and in dips. Those at the Fermi level are averaged over about 0.1 eV, so beside a steep edge they take in its tail.", "The rest of the states lies in shells that aren't named, such as most elements' outer s, or in no orbital, as between the atoms. Most metals' empty p shells aren't projected on, so their neighbours' counts and shares take in part of that weight.", "The remaining notes are on the crystal's structure and ground state.", "r²SCAN puts the magnetic metals Cr, Fe and Co too low in energy beside many of their compounds, so one that has been made can seem unstable, most of all where that element is among its competing phases.", "r²SCAN can give a metal moments that are too large, or that the real one lacks, and can choose the wrong order.", "r²SCAN's large moments on Mn made several metals' volumes over 5% too large in our tests."], "structure": {"cell": {"a": 2.84, "c": 11.39}, "sites": [["Mn", "1a", 0, 0, 0], ["Mn", "2g", 0, 0, 0.2495], ["Fe", "1b", 0, 0, 0.5], ["Co", "2h", 0.5, 0.5, 0.1241], ["Co", "2h", 0.5, 0.5, 0.3789]], "relaxed_in": "r²SCAN", "starting_structure": "a calculated one from the Alexandria database"}, "values": {"filled_shells": {"Mn 3d": {"electrons_per_atom": 5.8, "centre_eV": -2.07, "lower_mark_eV": -4.2, "upper_mark_eV": -0.6}, "Fe 3d": {"electrons_per_atom": 6.7, "centre_eV": -2.88, "lower_mark_eV": -4.8, "upper_mark_eV": -1.1}, "Co 3d": {"electrons_per_atom": 7.8, "centre_eV": -1.93, "lower_mark_eV": -3.9, "upper_mark_eV": -0.7}}, "states_at_the_fermi_level_per_eV_per_atom": 0.64, "mean_states_per_eV_per_atom_in_ranges_from_the_fermi_level": {"−1.5 to 0 eV": 1.95, "−0.3 to 0 eV": 0.77, "0 to 0.3 eV": 0.51, "0 to 1.5 eV": 0.36}, "shares_at_the_fermi_level_percent": {"Co 3d": 46, "Mn 3d": 39, "Fe 3d": 2, "the rest": 13}, "states_at_the_fermi_level_per_eV_per_atom_of_its_element": {"Mn 3d": 0.66, "Fe 3d": 0.099, "Co 3d": 0.58}}, "ground_state": {"method": "r²SCAN", "program": "our DFT code", "energy_above_hull_meV_per_atom": 48, "magnetic_order": "ferromagnetic"}, "notes_on_the_results": {"notes": ["Within 1.5 eV of the Fermi level the density of states, per eV and atom and averaged over about 0.1 eV, is highest (3.03) at −1.00 eV. It stays above half of that from −2.12 to −0.63 eV. Within 1.5 eV of the Fermi level it is lowest (0.17) at +0.60 eV."]}, "run_times": {"this_property": ["Our DFT code, r²SCAN single point with density of states (8 atoms, 432 k-points, 3,174-point k-mesh for the density of states, spin-polarised): 33 s on 16 vCPUs (AMD EPYC)."]}}